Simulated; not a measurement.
{"formula": "C8H4O4Sn", "space_group": "C2", "property": "lattice thermal conductivity", "of": {"temperature_K": 300}, "method": {"name": "the phonons' Boltzmann equation with three-phonon, four-phonon and isotope scattering, and wave-like tunnelling between branches, on forces from r²SCAN+rVV10", "program": "The DFT code, phono3py 4.13 and FourPhonon 1.3, with our own scripts for the force constants", "known_error": "In our tests near 300 K, some in PBEsol, crystals that were too anharmonic for this method or had imaginary modes came out at 0.3 to 4 times the measured value."}, "notes": ["An element's sites are numbered in the order in which the structure lists them.", "Wavevectors q are in the reciprocal axes of the conventional cell.", "The values leave out spin–orbit coupling.", "The remaining notes are on the crystal's structure and ground state.", "The gap in r²SCAN+rVV10 is typically 20 to 30% too narrow, by our tests."], "caution": "Some of these results are doubtful; see the notes after them.", "structure": {"cell": {"a": 14.114, "b": 4.783, "c": 12.671, "beta": 118.56}, "sites": [["Sn", "4c", 0.1362, -0.0147, 0.045], ["H", "4c", 0.0849, 0.0389, 0.6417], ["H", "4c", 0.0999, 0.2273, 0.473], ["H", "4c", 0.2079, 0.6442, 0.296], ["H", "4c", 0.247, 0.0349, 0.4395], ["C", "4c", 0.0199, 0.3993, 0.1557], ["C", "4c", 0.02, 0.9506, 0.6536], ["C", "4c", 0.0401, 0.6277, 0.244], ["C", "4c", 0.0428, 0.739, 0.7377], ["C", "4c", 0.0839, 0.057, 0.4101], ["C", "4c", 0.1445, 0.7332, 0.3102], ["C", "4c", 0.1572, 0.6424, 0.8043], ["C", "4c", 0.1663, 0.9492, 0.3916], ["O", "4c", 0.0736, 0.2927, 0.8946], ["O", "4c", 0.0969, 0.3326, 0.1366], ["O", "4c", 0.1935, 0.4832, 0.7549], ["O", "4c", 0.2189, 0.742, 0.9101]], "relaxed_in": "r²SCAN+rVV10", "starting_structure": "a measured one from the Crystallography Open Database"}, "values": {"conductivity_W_per_m_K": null}, "ground_state": {"method": "r²SCAN+rVV10", "program": "dft", "energy_above_hull_meV_per_atom": 233, "magnetic_order": "none"}, "notes_on_the_results": {"notes": ["The conductivity isn't settled, since the calculation gives its phonons a mean width of 13.5% of their frequencies, which is too wide for the method, whose limit is 8%. That width may be the method's error, since the crystal has stiff bonds, with phonons up to 3207 cm⁻¹, and where such bonds swing, as in a molecular ion, this method can overstate four-phonon scattering. Without four-phonon scattering, whose calculated rates are unsure once they are so high, the mean width would be 3.4%. The fitted force constants give no imaginary phonon.", "Much of the heat would pass by tunnelling between modes, which this method overestimates in a crystal of weakly bound layers, chains or molecules. The solution itself came to 1.17 W/(m K), as a mean over directions. That and the figures below may be far off, and count as no values. In our tests, crystals that were too anharmonic mostly came out at 0.4 to 0.9 times their measured conductivities, but CuI at 4 times. The force constants were fitted to the forces in 142 randomly displaced supercells, with Born charges found by perturbation theory with r²SCAN.", "By direction, the solution came to 2.06 W/(m K) along a, 0.81 along b and 0.92 along c, and its principal values are 0.63, 0.81 and 2.06. The lowest lies 2° from the normal to a and b. The lowest isn't settled, since much of it is tunnelling between modes, which this method overestimates across weakly bound layers or chains.", "The heat capacity is 1.68 MJ/(m³ K). In displacements as large as classical thermal motion's, the cubic forces are 12% of the harmonic ones. The strongest bonds set that figure, which says little of a loosely held atom. Over all the modes, most of which carry little heat, the phonons' widths are on average 13.5% of their frequencies, and would be 3.4% without four-phonon scattering. Four-phonon collisions make 41% of the scattering of those that carry the heat.", "Half of the heat is carried by phonons below 37 cm⁻¹, and nine tenths below 72, in a spectrum that reaches 3207 and whose widest gap runs from 1630 to 3153. Half is carried by free paths of over 6.5 nm, in modes that hold 0.59% of the heat capacity. Half is carried by phonons that are faster than 2.0 km/s, and half by those that live longer than 3.1 ps. These medians follow whichever modes still carry the heat, so more scattering can raise them.", "By frequency, in steps of 20 cm⁻¹ from zero, the shares of the heat are 16, 52, 20, 3, 2, 1, 1, 1, 0 and 0%, with 5% above 200. By branch, counted from the lowest at each wavevector, the first 6 carry 23, 29, 36, 2, 1 and 1%, and the other 96 together 9%.", "These are the 8 modes with the largest shares of the heat on this mesh of 162 wavevectors, each with its number of equivalent wavevectors, its frequency, speed and lifetime, and their joint share: branch 3 at q = (1/3, 0, −1/3), ×2, 38 cm⁻¹, 3.9 km/s, 4.0 ps, 6.5%; branch 3 at q = (1/3, 0, 0), ×2, 39 cm⁻¹, 4.0 km/s, 3.8 ps, 5.6%; branch 2 at q = (1/3, 0, −1/3), ×2, 23 cm⁻¹, 2.3 km/s, 8.6 ps, 4.7%; branch 3 at q = (1/3, 1/9, 0), ×4, 42 cm⁻¹, 3.5 km/s, 2.4 ps, 4.5%; branch 3 at q = (0, 1/9, 0), ×2, 23 cm⁻¹, 2.7 km/s, 6.8 ps, 4.2%; branch 3 at q = (1/3, 1/9, −1/3), ×4, 41 cm⁻¹, 3.0 km/s, 2.2 ps, 3.4%; branch 1 at q = (1/3, 0, −1/3), ×2, 17 cm⁻¹, 1.7 km/s, 9.8 ps, 3.0%; branch 3 at q = (1/3, 0, 1/3), ×2, 39 cm⁻¹, 3.3 km/s, 3.6 ps, 2.8%. The modes nearest Γ also stand for the longer waves that the mesh misses, so their shares, and those of the lowest frequencies, depend on the mesh. The four-phonon rates are sampled at random, so the lifetime and share of a mode that is scattered mostly that way can be far off.", "It would be 24% higher without four-phonon scattering, the same with one isotope of each element, and the same by relaxation times, which treat every collision as resisting the flow. Tunnelling between modes gives 77% of it, or 0.90 W/(m K), which is left out of the shares of the heat above. Our own correction for the longest sound waves, which phono3py's mesh samples poorly, gives 5% of the conductivity. In grains of 100 nm, whose walls scatter every phonon, it is 1.14 W/(m K), or 97% as much. That includes 0.90 W/(m K) of tunnelling, which was calculated again with the walls' scattering added to the modes' widths. Of the heat in those grains, tunnelling aside, half is carried below 37 cm⁻¹ and nine tenths below 80, and the lowest three branches carry 86%. Tunnelling isn't calculated again for the mean values without four-phonon scattering and with one isotope of each element, but is held at 0.90 W/(m K).", "By the fitted force constants, the lowest optical mode at Γ is 51 cm⁻¹, with 47% of its kinetic energy on C (10% on C2) and 44% on O (27% on O3); and the lowest mode of the waves that double the cell, at q = (0, 0, 1/2), is 14 cm⁻¹, moving the atoms mostly along a, with 44% of its kinetic energy on Sn, 28% on C and 27% on O. Under 40 cm⁻¹ the fit can be off by tens of cm⁻¹, and can hide a weak instability. A mode can be low because its atoms are heavy, so these shares needn't show which atom is held most loosely.", "At 300 K its phonons are strongly damped. Heat then also shifts their frequencies, which is left out, and can change the value by a third or more. The widths and the four-phonon share may be too high, and the conductivity too low, since the crystal has stiff bonds, with phonons up to 3207 cm⁻¹, and where such bonds swing, as in a molecular ion, this method can overstate four-phonon scattering. Hydrogen's zero-point motion is large, and its effect on the force constants is left out. In our test, r²SCAN gave LiH 1.5 times its measured conductivity, and NaH 3 times a pressed pellet's.", "In its harmonic spectrum, by frozen waves, a mode at Γ or on the zone's boundary is too soft, beside the calculation's noise, to be sure of its frequency or that it's real."]}, "run_times": {"this_property": ["Drawing of randomly displaced supercells: 8 s on 4 vCPUs (AMD EPYC).", "r²SCAN+rVV10 single point, 146 runs: from 9 s (102 atoms, 4 k-points) to 78 s (170 atoms, 2×2×2 k-mesh) on 16 vCPUs (Intel Xeon), summing to 57 min.", "r²SCAN DFPT permittivity and Born charges with their ground state (34 atoms, 48 k-points, further k-points of its own for the field's response): 14 s on 16 vCPUs (AMD EPYC).", "phono3py and FourPhonon, phonon Boltzmann transport with three-phonon scattering and randomly sampled four-phonon processes, after a fit of force constants to given forces (34 atoms, 162 three-phonon q-points): 28 min on 32 vCPUs (AMD EPYC).", "Together these used 30 vCPU-hours."]}}